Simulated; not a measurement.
{"formula": "NbN2F5", "space_group": "Imm2", "property": "band gap", "method": {"name": "HSE06, without phonons or spin–orbit coupling, but for the values that name the coupling", "program": "dft", "known_error": "We have no test on such crystals, and in our tests on other compounds of early transition metals HSE06 was usually wider than the measured gap, mostly an edge of absorption, by 0.4 to 1.0 eV."}, "structure": {"cell": {"a": 7.185, "b": 8.498, "c": 4.198}, "sites": [["Nb", "2a", 0, 0, 0], ["N", "4c", 0.4239, 0, 0.4026], ["F", "2a", 0, 0, 0.4517], ["F", "8e", 0.1786, 0.152, 0.912]], "relaxed_in": "r²SCAN+rVV10", "starting_structure": "a calculated one from the Alexandria database"}, "values": {"band_gap_eV": 7.22, "gap_type": "direct", "valence_top_at": "Γ", "conduction_bottom_at": "Γ", "least_direct_gap_eV": 7.22, "band_gap_with_spin_orbit_eV": 7.18}, "ground_state": {"method": "r²SCAN+rVV10", "program": "dft", "energy_above_hull_meV_per_atom": 61, "band_gap_eV": 5.76, "magnetic_order": "none"}, "notes_on_the_results": {"notes": ["The gap with spin–orbit coupling is HSE06's, less the 0.04 eV that the coupling takes from the gap in r²SCAN on this structure."]}, "run_times": {"this_property": ["HSE06 single point with band energies (8 atoms, 45 k-points, bands at 6 k-points): 11 s on 16 vCPUs (AMD EPYC).", "r²SCAN single point, 2 runs (8 atoms): 5 s (80 k-points) and 11 s (360 k-points) on 4 vCPUs (AMD EPYC).", "r²SCAN single point with band energies, 2 runs (8 atoms, 80 k-points): 6 s (bands at 21 k-points) and 10 s (bands at 101 k-points) on 4 vCPUs (AMD EPYC).", "r²SCAN+SOC single point with band energies (8 atoms, 80 k-points, with a search for the band edges over many further k-points): 11 s on 16 vCPUs (AMD EPYC).", "Together these used 8.0 vCPU-minutes.", "Of these, the runs added for a study of the band edges with spin–orbit coupling (methods run: r²SCAN, r²SCAN+SOC) used 5.1 vCPU-minutes.", "A calculation may also rest on runs that weren't added for it."]}}